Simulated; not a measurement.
{"formula": "V2Ni3Pd", "space_group": "Pmm2", "property": "Bader charges", "method": {"name": "r²SCAN, with Bader's analysis of the density", "program": "our DFT code", "known_error": "In our tests on over 100 crystals, our DFT code's and VASP's mean charges of an element differed by 0.01 e in the median, and by about 0.3 e at most, in perchlorates, where our DFT code's match a calculation with all the electrons."}, "notes": ["Sites are numbered by element in the order of the structure's list, and are given only where an element's atoms differ by 0.05 e or more.", "A Bader charge is not an oxidation state: in a salt it's usually smaller, and in an alloy it also counts how the atoms share the space.", "Our own script averages the atoms' charges, and gives any maximum of the density on a bond between two like atoms of a non-metal or metalloid to those atoms.", "Electrons between the atoms, as in an electride, count as an atom's unless the density has a maximum there."], "caution": "The crystal's structure or ground state is in some doubt; see the notes after the results.", "values": {"mean_charges_e": {"V": 1.05, "Ni": -0.45, "Pd": -0.73}, "charges_of_unlike_sites_e": {"Ni1": -0.48, "Ni2": -0.4, "Ni3": -0.48}, "mean_basin_volumes_Å3": {"V": 9.7, "Ni": 12.1, "Pd": 15.9}}, "structure": {"cell": {"a": 2.612, "b": 3.505, "c": 7.817}, "sites": [["V", "1a", 0, 0, 0], ["V", "1d", 0.5, 0.5, 0.4737], ["Ni", "1a", 0, 0, 0.3116], ["Ni", "1a", 0, 0, 0.6297], ["Ni", "1d", 0.5, 0.5, 0.1573], ["Pd", "1d", 0.5, 0.5, 0.8163]], "relaxed_in": "r²SCAN", "starting_structure": "a calculated one from the Open Quantum Materials Database"}, "ground_state": {"method": "r²SCAN", "program": "our DFT code", "energy_above_hull_meV_per_atom": 37, "magnetic_order": "ferromagnetic", "kind_of_order_is_decided_in_this_method": false}, "notes_on_the_results": {"notes": ["The remaining notes are on the crystal's structure and ground state.", "The magnetic order is undecided, since the lowest states are too close to rank with confidence. DFT often gives a metal weak moments that the real one lacks, so this one's may not be real."]}, "run_times": {"this_property": ["Our DFT code, r²SCAN single point with Bader charges (6 atoms, 1,200 k-points, spin-polarised): 4.5 min on 4 vCPUs (AMD EPYC)."]}}